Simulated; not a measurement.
{"formula": "Zr2SeS2", "space_group": "C2/m", "property": "plasma frequency and Fermi velocity", "method": {"name": "r²SCAN", "program": "The DFT code and BoltzTraP2 26.3.1", "known_error": "In our tests on 28 metals, its plasma frequencies missed the measured ones by 13% in the median and were mostly too high, most of all in the magnets Fe and FeSn, at 1.7 and 2.6 times the measured."}, "notes": ["BoltzTraP2 interpolated the bands from 743 irreducible k-points. The sums over the Fermi surface are at 300 K, without spin–orbit coupling. The plasma frequency is Drude's, unscreened. All electrons are taken to have one mean free path λ, which isn't calculated. Correlations that make electrons heavier are left out."], "values": {"plasma_frequency_eV": 3.59, "rms_fermi_velocity_1e5_m_per_s": 4.72, "resistivity_times_mean_free_path_1e-16_ohm_m2": 19.2, "lowest_plasma_frequency_eV": 2.93, "highest_plasma_frequency_eV": 4.01, "resistivity_times_mean_free_path_along_best_axis_1e-16_ohm_m2": 15.8, "resistivity_times_mean_free_path_along_worst_axis_1e-16_ohm_m2": 25.5}, "structure": {"cell": {"a": 6.44, "b": 10.974, "c": 6.521, "beta": 111.01}, "sites": [["Zr", "2a", 0, 0, 0], ["Zr", "2d", 0, 0.5, 0.5], ["Zr", "4g", 0, 0.32, 0], ["Se", "4i", 0.2351, 0, 0.7379], ["S", "8j", 0.2406, 0.3328, 0.7466]], "relaxed_in": "r²SCAN", "starting_structure": "a calculated one, made by putting other elements into a structure from the Materials Project or the Crystallography Open Database and relaxing it with the learned potential PET-OMat"}, "ground_state": {"method": "r²SCAN", "program": "dft", "energy_above_hull_meV_per_atom": 11, "magnetic_order": "none"}, "notes_on_the_results": {"notes": ["The plasma frequency is 4.01 eV at 18° from the normal to the bc plane, 3.75 along b and 2.93 at 18° from c, with a root mean square of 3.59. On their own k-mesh, these sums have 0.48 states per eV and atom at the Fermi level.", "The resistivity times λ is 15.8 × 10⁻¹⁶ Ω m² at 18° from the normal to the bc plane, 18.6 along b and 25.5 at 18° from c, with a harmonic mean of 19.2."]}, "run_times": {"this_property": ["r²SCAN single point with band energies, 5 runs (10 atoms, 6×6×6 k-mesh): from 9 s (bands at 107 k-points) to 27 s (bands at 743 k-points) on 16 vCPUs (AMD EPYC), summing to 75 s.", "BoltzTraP2, band interpolation and Boltzmann transport, 3 runs (10 atoms): from 5 s (4 bands, 107 irreducible k-points) to 7 s (3 bands, 743 irreducible k-points) on 4 vCPUs (AMD EPYC), summing to 17 s.", "Together these used 21 vCPU-minutes."]}}